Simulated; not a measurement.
{"formula": "Lu2Ru2O7", "space_group": "Fd-3m", "property": "core-level binding energy in X-ray photoemission", "of": {"line": "O 1s"}, "method": {"name": "HSE06 without the valence electrons' spin–orbit coupling, with a core electron taken out of one atom in a supercell of 88 atoms, and the valence electrons relaxed (ΔSCF)", "program": "dft", "known_error": "In our tests without moments, this calculation in HSE06 missed 25 measured lines of B to Ti by 0.45 eV on average, mostly on the low side."}, "notes": ["The spins were started in the crystal's antiferromagnetic order.", "Counted from the valence band's top, an energy tells as much of that top as of the atom's charge, and a spectrum that is counted from the Fermi level would lie higher.", "The sites of O are numbered as the structure lists them, and a value without a site is the mean over its atoms.", "The energies are the calculation's own, with no measured line to set their scale. In the supercell, the DFT code's search for a lower state of the electrons was off. Satellites, vibrations and surfaces are left out.", "The remaining notes are on the crystal's structure and ground state.", "r²SCAN can choose the wrong magnetic order, or give one to a crystal that really has none."], "caution": "The crystal's structure or ground state is in some doubt; see the notes after the results.", "structure": {"origin_choice": 2, "cell": {"a": 10.051}, "sites": [["Lu", "16c", 0, 0, 0], ["Ru", "16d", 0.5, 0.5, 0.5], ["O", "8a", 0.125, 0.125, 0.125], ["O", "48f", 0.4111, 0.125, 0.125]], "relaxed_in": "r²SCAN", "starting_structure": "a calculated one from the Materials Project"}, "values": {"binding_energy_from_the_valence_band_top_eV": 527.82, "binding_energy_from_the_valence_band_top_by_site_eV": {"O1": 527.91, "O2": 527.8}, "counted_from": "the valence band's top"}, "ground_state": {"method": "r²SCAN", "program": "dft", "energy_above_hull_meV_per_atom": 0, "magnetic_order": "antiferromagnetic", "kind_of_order_is_decided_in_this_method": false}, "notes_on_the_results": {"notes": ["The same calculation in plain r²SCAN gives a mean of 529.49 eV. Part of that difference is the core's own, and alike in all of the element's crystals.", "The hole leaves the supercell charged. The DFT code adds 0.28 eV for its periodic images, with the electrons' permittivity of 7.3 that it gives in PBEsol+U.", "The energies include +0.11 eV, by which a finer search of the k-points moves their zero in the ground state's own functional.", "The remaining notes are on the crystal's structure and ground state.", "The magnetic order is undecided, since the states that were compared may fill their orbitals differently.", "In its magnetic order, a distortion shifts atoms by up to 0.02 Å, which is averaged out in the structure that is given.", "Without a U, the gap in r²SCAN of a compound with moments on an open d shell can be several times too narrow.", "The ground state leaves out spin–orbit coupling, which is strong on Ru, and can change or remove the moments, and with them the order and any gap."]}, "run_times": {"this_property": ["HSE06 single point (44 atoms, 18 k-points, spin-polarised): 2.4 min on 16 vCPUs (AMD EPYC).", "PBEsol+U DFPT permittivity and Born charges with their ground state (44 atoms, 64 k-points, 64-point k-mesh for the field's response in a reduced basis, spin-polarised): 12 min on 32 vCPUs (AMD EPYC).", "pydefect, image-charge correction: 2 s on 4 vCPUs (AMD EPYC).", "HSE06 ΔSCF core-level binding energy from a ground state and a core-hole run, 2 runs (88 atoms, 9 k-points, spin-polarised): 93 min to 1.9 h each on 32 vCPUs (AMD EPYC).", "r²SCAN single point (44 atoms, 18 k-points, spin-polarised): 44 s on 4 vCPUs (AMD EPYC).", "r²SCAN ΔSCF core-level binding energy from a ground state and a core-hole run, 2 runs (88 atoms, 9 k-points, spin-polarised): 6.0 to 6.1 min each on 16 vCPUs (AMD EPYC).", "Together these used 119 vCPU-hours."]}}